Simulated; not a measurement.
{"formula": "Ba2Cu2NpS5", "space_group": "C2/m", "property": "band gap", "method": {"name": "HSE06, without phonons or spin–orbit coupling", "program": "dft", "known_error": "We have no test on such magnets, and in our tests on four magnetic dioxides of actinides HSE06 missed the measured gap by 0.3 eV on average."}, "notes": ["Whether the gap is direct is judged in the zone of the magnetic cell, which is twice as large as the crystal's primitive cell and folds its bands.", "Spin–orbit coupling, which is left out, splits a partly filled f shell, and may change this gap markedly.", "The remaining notes are on the crystal's structure and ground state.", "A partly filled 5f shell has several states in r²SCAN, and a calculation can end in one that is up to 0.1 eV per atom above the lowest, with another gap and another ranking of the magnetic orders.", "The ground state's moments on neptunium are the spins alone, without the orbital moments that spin–orbit coupling brings. The real moments on neptunium, and their order, may be quite different, or they may vanish.", "r²SCAN puts the filled 5f levels of neptunium too high and the empty ones too low, so the real gap may be much wider than r²SCAN's.", "r²SCAN can choose the wrong magnetic order, or give one to a crystal that really has none."], "caution": "The crystal's structure or ground state is in some doubt; see the notes after the results.", "values": {"band_gap_eV": 1.59, "gap_type": "indirect", "least_direct_gap_eV": 1.84, "band_gap_with_spin_orbit_eV": null}, "structure": {"cell": {"a": 13.639, "b": 4.076, "c": 9.35, "beta": 115.97}, "sites": [["Ba", "4i", 0.1769, 0, 0.6986], ["Cu", "4i", 0.4472, 0, 0.7025], ["Np", "2a", 0, 0, 0], ["S", "2d", 0, 0.5, 0.5], ["S", "4i", 0.1432, 0, 0.3071], ["S", "4i", 0.3891, 0, 0.0649]], "relaxed_in": "r²SCAN", "starting_structure": "a calculated one, made by putting other elements into a structure from the Materials Project or the Crystallography Open Database and relaxing it with the learned potential PET-OMat"}, "ground_state": {"method": "r²SCAN", "program": "dft", "energy_above_hull_meV_per_atom": 0, "band_gap_eV": 0.72, "band_gap_with_spin_orbit_eV": 0.65, "magnetic_order": "antiferromagnetic", "kind_of_order_is_decided_in_this_method": false}, "notes_on_the_results": {"notes": ["HSE06 with spin–orbit coupling isn't set up here for magnets. The change that the coupling makes in r²SCAN would leave a gap of 1.52 eV, but what it does to this partly filled shell there needn't hold in HSE06.", "The remaining notes are on the crystal's structure and ground state.", "The magnetic order is undecided, since the lowest states are too close to rank with confidence.", "The gap depends on the order: in r²SCAN and on the same k-points, another state, with a net moment of 3.0 μB per formula unit, has a gap that is 0.07 eV narrower.", "A run with spin–orbit coupling can settle in several states, so it was started both afresh and from the saved density of a run without the coupling. The start from the density gives the values with the coupling, since it ended 163 meV per Np atom below the fresh start, which had a gap of 0.41 eV. These starts can't rule out a still lower state. Each run that read the density was on the DFT code, and its time includes a repeat of the run that saved it."]}, "run_times": {"this_property": ["HSE06 single point with band energies (20 atoms, 25 k-points, bands at 8 k-points, spin-polarised): 19 min on 16 vCPUs (AMD EPYC).", "HSE06 single point with band energies (20 atoms, 25 k-points, bands at 8 k-points, spin-polarised): 11 min on 32 vCPUs (AMD EPYC).", "PBEsol+U single point, 2 runs (20 atoms, 10 k-points, spin-polarised): 18 to 42 s each on 4 vCPUs (Intel Xeon 6975P-C).", "PBEsol+U single point (20 atoms, 10 k-points, spin-polarised): 44 s on 16 vCPUs (AMD EPYC).", "PBEsol+U search for the lowest filling of the orbitals (20 atoms, 10 k-points, spin-polarised, light settings): 3.7 min on 4 vCPUs (Intel Xeon 6975P-C).", "Together these used 11 vCPU-hours."]}}